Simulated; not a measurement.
{"formula": "K3Ca2UTe6", "space_group": "C2/m", "property": "phonon spectrum", "method": {"name": "harmonic phonons by finite displacements in r²SCAN+rVV10", "program": "The DFT code for the forces and phonopy 4.13 for the interpolation, with our own scripts for the force constants and sums", "known_error": "In our tests of r²SCAN on magnetic insulators, mostly with a U, the highest optical frequency at Γ, without any longitudinal shift, was typically 1% from the measured one and at worst 35% (17 crystals), and the entropy, which lacks the spins' part, up to 22% too low (4)."}, "notes": ["The force constants are from frozen waves at 6 distinct wavevectors, on a superlattice that is at least 15 Å across.", "The sums over the modes are given whether or not the crystal survives to each temperature, and leave out anharmonicity, thermal expansion and the spins' part.", "An instability between the calculated wavevectors could be missed, as could a weak one to a uniform strain.", "The Debye temperature is that of a Debye spectrum with the same mean frequency, and can lie far from the usual one, which rests on the sound waves.", "The dispersion's lines are in the reciprocal axes of the conventional cell, and run from Γ up to the wave that doubles the primitive cell. A point with * is interpolated, which is least sure for the lowest branches, and can make a real mode imaginary. Without the LO–TO splitting, its longitudinal modes may be too low at ζ = 0, and any interpolated point is less sure.", "Wavevectors q are in the reciprocal axes of the conventional cell. After ≡ comes the shortest equivalent one.", "The vibrations are calculated without spin–orbit coupling, which can shift them with such heavy atoms.", "The remaining notes are on the crystal's structure and ground state.", "A partly filled 5f shell has several states in r²SCAN, and a calculation can end in one that is up to 0.1 eV per atom above the lowest, with another gap and another ranking of the magnetic orders.", "The ground state's moments on uranium are the spins alone, without the orbital moments that spin–orbit coupling brings. The real moments on uranium, and their order, may be quite different, or they may vanish.", "With moments on an open 5f shell, the gap in r²SCAN+rVV10 was typically one to two thirds of HSE06's in our tests, both without spin–orbit coupling, which may narrow them.", "With spin–orbit coupling a gap in r²SCAN+rVV10 is usually too narrow, so it needn't be nearer the real one than the gap without.", "r²SCAN+rVV10 can choose the wrong magnetic order, or give one to a crystal that really has none."], "caution": "Some of these results are doubtful; see the notes after them.", "structure": {"cell": {"a": 7.841, "b": 13.574, "c": 8.473, "beta": 107.95}, "sites": [["K", "2a", 0, 0, 0], ["K", "4g", 0, 0.3279, 0], ["Ca", "4h", 0, 0.1659, 0.5], ["U", "2d", 0, 0.5, 0.5], ["Te", "4i", 0.2556, 0, 0.7133], ["Te", "8j", 0.2289, 0.3414, 0.7116]], "relaxed_in": "r²SCAN+rVV10", "starting_structure": "a calculated one from the Alexandria database"}, "values": {"has_imaginary_modes": false, "highest_frequency_cm-1": 197, "optical_frequencies_at_gamma_cm-1": [57, 65, 69, 69, 70, 71, 74, 76, 82, 82, 90, 90, 97, 102, 102, 107, 111, 116, 119, 128, 132, 132, 133, 134, 139, 139, 144, 158, 170, 173, 178, 179, 182], "frequencies_at_zone_boundary_cm-1": {"q = (0, 0, 1/2)": [32, 32, 46, 57, 62, 64, 66, 68, 70, 74, 74, 74, 83, 84, 86, 90, 102, 107, 112, 113, 115, 119, 125, 128, 134, 137, 137, 138, 140, 158, 165, 170, 172, 178, 179, 189], "q = (1, 0, 0) ≡ (0, 1, 0)": [32, 39, 45, 51, 53, 58, 62, 67, 73, 76, 76, 77, 82, 90, 92, 92, 97, 105, 107, 116, 118, 122, 127, 128, 132, 133, 134, 141, 147, 149, 163, 166, 172, 175, 189, 196], "q = (1/2, 1/2, 0)": [35, 41, 44, 54, 56, 63, 65, 67, 69, 75, 78, 81, 82, 85, 86, 87, 102, 107, 108, 113, 118, 119, 126, 132, 134, 138, 140, 140, 142, 146, 164, 165, 170, 176, 187, 195], "q = (1, 0, 1/2) ≡ (0, 1, 1/2)": [39, 42, 45, 51, 59, 59, 62, 65, 68, 71, 71, 82, 84, 87, 90, 91, 108, 110, 110, 113, 114, 120, 125, 128, 136, 136, 137, 140, 143, 146, 163, 167, 173, 174, 188, 189], "q = (1/2, 1/2, 1/2)": [40, 42, 43, 50, 52, 55, 55, 61, 73, 74, 78, 82, 84, 89, 92, 95, 104, 108, 109, 112, 116, 119, 124, 127, 131, 137, 139, 141, 145, 147, 164, 166, 171, 175, 189, 192]}, "dispersion_cm-1": {"(ζ, 0, 0)": {"ζ = 0": [0, 0, 0, 57, 65, 69, 69, 70, 71, 74, 76, 82, 82, 90, 90, 97, 102, 102, 107, 111, 116, 119, 128, 132, 132, 133, 134, 139, 139, 144, 158, 170, 173, 178, 179, 182], "ζ = 1/2*": [42, 44, 49, 49, 53, 58, 64, 68, 70, 70, 73, 77, 82, 85, 90, 92, 105, 108, 112, 113, 114, 120, 126, 129, 135, 136, 140, 141, 143, 145, 162, 165, 168, 181, 186, 195], "ζ = 1": [32, 39, 45, 51, 53, 58, 62, 67, 73, 76, 76, 77, 82, 90, 92, 92, 97, 105, 107, 116, 118, 122, 127, 128, 132, 133, 134, 141, 147, 149, 163, 166, 172, 175, 189, 196]}, "(0, ζ, 0)": {"ζ = 0": [0, 0, 0, 57, 65, 69, 69, 70, 71, 74, 76, 82, 82, 90, 90, 97, 102, 102, 107, 111, 116, 119, 128, 132, 132, 133, 134, 139, 139, 144, 158, 170, 173, 178, 179, 182], "ζ = 1/2*": [16, 28, 39, 50, 58, 62, 63, 66, 71, 76, 77, 79, 84, 91, 91, 93, 104, 105, 109, 111, 116, 120, 127, 129, 132, 132, 137, 138, 146, 146, 160, 171, 171, 177, 185, 188], "ζ = 1": [32, 39, 45, 51, 53, 58, 62, 67, 73, 76, 76, 77, 82, 90, 92, 92, 97, 105, 107, 116, 118, 122, 127, 128, 132, 133, 134, 141, 147, 149, 163, 166, 172, 175, 189, 196]}, "(0, 0, ζ)": {"ζ = 0": [0, 0, 0, 57, 65, 69, 69, 70, 71, 74, 76, 82, 82, 90, 90, 97, 102, 102, 107, 111, 116, 119, 128, 132, 132, 133, 134, 139, 139, 144, 158, 170, 173, 178, 179, 182], "ζ = 1/4*": [20, 20, 32, 57, 64, 67, 69, 70, 70, 74, 74, 79, 79, 89, 89, 91, 101, 107, 108, 112, 115, 119, 127, 129, 134, 135, 136, 139, 140, 154, 158, 170, 173, 178, 179, 186], "ζ = 1/2": [32, 32, 46, 57, 62, 64, 66, 68, 70, 74, 74, 74, 83, 84, 86, 90, 102, 107, 112, 113, 115, 119, 125, 128, 134, 137, 137, 138, 140, 158, 165, 170, 172, 178, 179, 189]}}, "density_of_states": {"bin_width_cm-1": 10, "percent_of_modes": [0, 0, 1, 3, 5, 7, 7, 9, 8, 4, 7, 8, 6, 10, 7, 1, 6, 4, 5, 2]}, "mean_frequency_cm-1": 108, "mean_frequency_by_element_cm-1": {"K": 112, "Ca": 159, "U": 100, "Te": 89}, "debye_temperature_of_the_mean_frequency_K": 206, "widest_gap_cm-1": 0, "zero_point_energy_meV_per_atom": 20.0, "vibrational_free_energy_meV_per_atom": {"50 K": 19, "100 K": 12, "200 K": -17, "298 K": -57, "600 K": -225, "1000 K": -507}, "vibrational_entropy_J_per_K_mol_atoms": {"50 K": 7.6, "100 K": 19.1, "200 K": 34.5, "298 K": 44.1, "600 K": 61.3, "1000 K": 73.9}, "isochoric_heat_capacity_J_per_K_mol_atoms": {"50 K": 12.5, "100 K": 20.2, "200 K": 23.6, "298 K": 24.3, "600 K": 24.8, "1000 K": 24.9}, "isochoric_specific_heat_at_298_K_J_per_g_K": 0.243, "mean_on_site_force_constant_N_per_m": {"K": 31, "Ca": 64, "U": 173, "Te": 70}, "rms_displacement_along_one_axis_at_298_K_Å": {"K": 0.147, "Ca": 0.122, "U": 0.098, "Te": 0.117}, "rms_displacement_along_one_axis_at_0_K_Å": {"K": 0.065, "Ca": 0.056, "U": 0.032, "Te": 0.042}, "rms_displacement_by_axis_at_298_K_Å": {"K": {"a": 0.153, "b": 0.15, "c": 0.139}, "Ca": {"a": 0.115, "b": 0.114, "c": 0.132}, "U": {"a": 0.095, "b": 0.093, "c": 0.103}, "Te": {"a": 0.116, "b": 0.115, "c": 0.118}}}, "ground_state": {"method": "r²SCAN+rVV10", "program": "dft", "energy_above_hull_meV_per_atom": 0, "magnetic_order": "antiferromagnetic"}, "notes_on_the_results": {"notes": ["No Born charges could be had, so the LO–TO splitting is left out near Γ, and the top of each band of modes may be too low. So may the highest frequency, and any gap between the bands may be too wide or not be real.", "The zone's boundary is listed only where a wave doubles the cell. The softest mode there has 66% of its kinetic energy on Te and 27% on U. U moves furthest.", "The spectrum has no gap wider than 6 cm⁻¹.", "The forces are those of its calculated antiferromagnetic order at 0 K.", "The remaining notes are on the crystal's structure and ground state.", "The ground state's band edges weren't searched for again with spin–orbit coupling, so its gap with that may be too wide."]}, "run_times": {"this_property": ["r²SCAN+rVV10 single point, 99 runs (spin-polarised): from 2.9 min (24 atoms, 32 k-points) to 99 min (48 atoms, 16 k-points) on 16 vCPUs (Intel Xeon), summing to 38 h.", "PBEsol+U single point, 4 runs (24 atoms, spin-polarised): from 30 s (9 k-points, light settings) to 2.5 min (12 k-points) on 4 vCPUs (Intel Xeon), summing to 5.2 min.", "PBEsol+U search for the lowest filling of the orbitals, 2 runs (24 atoms, 4 k-points, spin-polarised, light settings): 35 s to 5.5 min each on 4 vCPUs (Intel Xeon).", "PBEsol+U relaxation, 2 runs (24 atoms, spin-polarised): 6.0 min (54 k-points, 7 steps) and 7.0 min (120 k-points, 2 steps) on 16 vCPUs (Intel Xeon).", "PBEsol+U single point with band energies, 3 runs (24 atoms, 120 k-points, spin-polarised): from 2.8 min (bands at 15 k-points) to 4.0 min (bands at 105 k-points) on 16 vCPUs (Intel Xeon), summing to 10 min.", "phonopy, phonon spectrum and thermal properties from given force constants (12 atoms): 2 s on 4 vCPUs (Intel Xeon).", "phonopy, phonon density of states from given force constants (12 atoms): 1 s on 4 vCPUs (Intel Xeon).", "phonopy, phonon dispersion from given force constants (12 atoms): 2 s on 4 vCPUs (Intel Xeon).", "Together these used 622 vCPU-hours."]}}